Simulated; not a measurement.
{"formula": "DyAlO3", "space_group": "Pnma", "property": "band gap under pressure", "method": {"name": "r²SCAN, from cells of slightly less and more volume with the shape and atoms relaxed, at 0 K", "program": "our DFT code", "known_error": "In our tests of r²SCAN on nine mostly stiff crystals without moments, the gap's dE/d ln V was on average 1.0 eV from the measured one and its dE/dP 7 meV per GPa, though a soft crystal's error per GPa can be many times that; none of those tests used our PAW files with 4f in the core."}, "notes": ["With 4f held in the core, the band edges are those of the other electrons, and the real crystal may have a 4f level between them.", "The remaining notes are on the crystal's structure and ground state.", "Dy is calculated as trivalent, with its 4f electrons held in the core, so their moment and levels are left out. Its PAW file is pslibrary's, regenerated with an added f projector that was set by agreement with VASP.", "The gap in r²SCAN is usually too narrow, but the 4f levels that are left out, above all Pr's and Tb's, can really lie inside a wide gap, and make the real one narrower still."], "caution": "Some of these results are doubtful; see the notes after them.", "structure": {"cell": {"a": 5.319, "b": 7.371, "c": 5.171}, "sites": [["Dy", "4c", 0.0531, 0.25, 0.4874], ["Al", "4a", 0, 0, 0], ["O", "4c", 0.4786, 0.25, 0.5844], ["O", "8d", 0.207, 0.5446, 0.7069]], "relaxed_in": "r²SCAN", "starting_structure": "a calculated one from the Materials Project"}, "values": {"gap_slope_with_pressure_meV_per_GPa": 5.6, "gap_slope_with_log_volume_eV": -1.19, "least_direct_gap_slope_with_log_volume_eV": -0.9, "hydrostatic_bulk_modulus_GPa": 212}, "ground_state": {"method": "r²SCAN", "program": "our DFT code", "energy_above_hull_meV_per_atom": 0, "band_gap_eV": 6.39, "magnetic_order_without_4f_moments": "none"}, "notes_on_the_results": {"notes": ["With 2% less and more volume (steps of 0.02 in ln V), and the shape and atoms relaxed, the pressure changes by +4.41 and −4.08 GPa, which is a bulk modulus of 212 GPa. Each 1% of volume changes a by 0.41%, b by 0.32% and c by 0.27%.", "The r²SCAN gap changes by +21 meV when squeezed and by −27 meV when stretched, so dE/d ln V is −1.19 eV and dE/dP is 5.6 meV per GPa.", "The least direct gap changes by +14 meV when squeezed and by −22 meV when stretched, so its dE/d ln V is −0.90 eV and its dE/dP is 4.2 meV per GPa. The two sides differ, so that slope is rough.", "A slope of under 1 eV in the volume is within the method's error, so even its sign is unsure.", "The remaining notes are on the crystal's structure and ground state.", "Learned potentials relaxed some other structures of this formula and put them higher, and DFT didn't calculate them, so one may still be lower."]}, "run_times": {"this_property": ["Our DFT code, r²SCAN relaxation in a fixed cell, 6 runs (20 atoms, 200 k-points): from 7 s (2 steps) to 16 s (4 steps) on 16 vCPUs (AMD EPYC), summing to 76 s.", "Our DFT code, r²SCAN single point with band energies, 3 runs (20 atoms, 54 k-points): from 13 s to 20 s (both of those: bands at 44 k-points) on 4 vCPUs (AMD EPYC), summing to 47 s.", "Together these used 23 vCPU-minutes."]}}